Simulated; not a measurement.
{"formula": "RbKPb2F6", "space_group": "Amm2", "property": "electric field gradients and quadrupole couplings", "method": {"name": "r²SCAN", "program": "dft", "known_error": "In our tests on 74 crystals, 83 quadrupole couplings of various elements lay typically 10% from the measured ones, and within 25% four times in five, though small ones can be far off."}, "notes": ["The gradients are for atoms at rest. Vzz is the tensor's principal value of largest size. A coupling is the size of eQVzz/h, for the isotope's tabulated quadrupole moment Q (Stone, IAEA, INDC(NDS)-0833, 2021). A site's number counts its element's sites in the structure's order.", "Spin–orbit coupling is left out, which can move the gradients at and beside Pb. In our tests it moved some heavy elements' by next to nothing, and Bi's in Bi₂Se₃ by over half.", "We haven't compared a gradient at Pb with measurement, so the known error doesn't cover it.", "The remaining notes are on the crystal's structure and ground state.", "Without spin–orbit coupling, the gap in r²SCAN of a halide of Tl or Pb is typically about 10% too narrow.", "With spin–orbit coupling a gap in r²SCAN is usually too narrow, so it needn't be nearer the real one than the gap without."], "values": {"sites": {"Rb": {"Vzz_1e21_V_per_m2": 7.04, "asymmetry": 0.69, "isotope": "87Rb", "quadrupole_coupling_size_MHz": 22.7, "highest_NQR_line_MHz": 12.2}, "K": {"Vzz_1e21_V_per_m2": 2.3, "asymmetry": 0.03, "Vzz_axis": "along c", "isotope": "39K", "quadrupole_coupling_size_MHz": 3.36, "highest_NQR_line_MHz": 1.68}, "Pb": {"Vzz_1e21_V_per_m2": -16.4, "asymmetry": 0.01}, "F1": {"Vzz_1e21_V_per_m2": 6.0, "asymmetry": 0.11}, "F2": {"Vzz_1e21_V_per_m2": 2.92, "asymmetry": 0.21}, "F3": {"Vzz_1e21_V_per_m2": 4.57, "asymmetry": 0.13}, "F4": {"Vzz_1e21_V_per_m2": 5.61, "asymmetry": 0.29}}}, "structure": {"cell": {"a": 4.691, "b": 9.014, "c": 9.774}, "sites": [["Rb", "2a", 0, 0, 0], ["K", "2a", 0, 0, 0.4143], ["Pb", "4e", 0.5, 0.2367, 0.7188], ["F", "2b", 0.5, 0, 0.1778], ["F", "2b", 0.5, 0, 0.84], ["F", "4d", 0, 0.2182, 0.237], ["F", "4e", 0.5, 0.1812, 0.4355]], "relaxed_in": "r²SCAN", "starting_structure": "a calculated one, made by putting other elements into a structure from the Materials Project or the Crystallography Open Database and relaxing it with the learned potential PET-OMat"}, "ground_state": {"method": "r²SCAN", "program": "dft", "energy_above_hull_meV_per_atom": 35, "magnetic_order": "none"}, "run_times": {"this_property": ["r²SCAN single point with electric field gradients (10 atoms, 200 k-points): 31 s on 4 vCPUs (Intel Xeon)."]}}